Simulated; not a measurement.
{"formula": "Ca2IrPdP2", "space_group": "Pmc2_1", "property": "Mössbauer parameters", "of": {"nucleus": "193Ir"}, "method": {"name": "r²SCAN", "program": "dft", "known_error": "These runs use's own PAW data, which differ from the ground state's."}, "notes": ["Spin–orbit coupling is left out, which can move the gradients at and beside Ir. In our tests it moved some heavy elements' by next to nothing, and Bi's in Bi₂Se₃ by over half."], "structure": {"cell": {"a": 4.338, "b": 8.278, "c": 6.55}, "sites": [["Ca", "2a", 0, 0.0907, 0], ["Ca", "2a", 0, 0.3665, 0.4551], ["Ir", "2b", 0.5, 0.1563, 0.6857], ["Pd", "2b", 0.5, 0.333, 0.0871], ["P", "2b", 0.5, 0.1097, 0.3305], ["P", "2b", 0.5, 0.4198, 0.7554]], "relaxed_in": "r²SCAN", "starting_structure": "a calculated one, made by putting other elements into a structure from the Materials Project or the Crystallography Open Database and relaxing it with the learned potential PET-OMat"}, "values": {"sites": {"Ir": {"isomer_shift_mm_per_s": 0.6, "quadrupole_splitting_mm_per_s": 4.69, "Vzz_1e21_V_per_m2": 28.5, "asymmetry": 0.65, "Vzz_axis": "along a"}}}, "ground_state": {"method": "r²SCAN", "program": "dft", "energy_above_hull_meV_per_atom": 58, "magnetic_order": "none"}, "notes_on_the_results": {"notes": ["The parameters are for atoms at rest. Velocities are for the γ ray of 73 keV. The splitting has the sign of eQVzz, for the ground level's tabulated quadrupole moment Q of +751 mb (Stone, IAEA, INDC(NDS)-0833, 2021).", "By Löwdin's projections in the DFT code, Ir's d orbitals hold 8.13 electrons, and dxy + dx²−y² − (dxz + dyz)/2 − dz² is −0.39, with z along the axis of Vzz. These counts move charge from anions to cations, so they compare only between sites with like neighbours, and to about 0.03 electron. A positive imbalance makes Vzz more positive, but uneven p orbitals, which aren't counted, often outweigh it.", "The isomer shift is against Ir metal, from the density at the nucleus by a straight line that is fitted to the measured shifts of 7 sites. So few sites make the known error itself unsure, and five of them are complex ions, which we calculated in salts of our own choice."]}, "run_times": {"this_property": ["r²SCAN single point with electric field gradients (12 atoms, 840 k-points): 1.7 min on 4 vCPUs (Intel Xeon).", "r²SCAN single point with electric field gradients on a coarser k-mesh as a check (12 atoms, 360 k-points): 72 s on 4 vCPUs (Intel Xeon).", "r²SCAN single point (12 atoms, 360 k-points): 61 s on 4 vCPUs (AMD EPYC).", "Together these used 16 vCPU-minutes."]}}